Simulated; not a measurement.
{"formula": "BaSrMnTe3", "space_group": "Pnma", "property": "electric field gradients and quadrupole couplings", "method": {"name": "r²SCAN+rVV10", "program": "dft", "known_error": "In our tests on 74 crystals, none a known magnet or with a U, 83 quadrupole couplings lay typically 10% from the measured ones, but small ones can be far off, and in four salts with nearly degenerate d orbitals Fe's Mössbauer splittings were mostly 1.6 to 3 times too large."}, "notes": ["The gradients are for atoms at rest. Vzz is the tensor's principal value of largest size. A coupling is the size of eQVzz/h, for the isotope's tabulated quadrupole moment Q (Stone, IAEA, INDC(NDS)-0833, 2021). A site's number counts its element's sites in the structure's order.", "Spin–orbit coupling is left out, which can move the gradients at and beside Te. In our tests it moved some heavy elements' by next to nothing, and Bi's in Bi₂Se₃ by over half.", "The gradients are those of the magnetic state, whose order, uneven filling of the orbitals or slight distortion can give a site a gradient or an asymmetry that the structure's symmetry forbids. Where it makes a site's atoms differ, the largest is given. An NQR line leaves out the hyperfine field of that order, which would split it.", "The remaining notes are on the crystal's structure and ground state.", "Without a U, the gap in r²SCAN+rVV10 of a compound with moments on an open d shell can be several times too narrow.", "With spin–orbit coupling a gap in r²SCAN+rVV10 is usually too narrow, so it needn't be nearer the real one than the gap without.", "r²SCAN+rVV10 can choose the wrong magnetic order, or give one to a crystal that really has none."], "caution": "The crystal's structure or ground state is in some doubt; see the notes after the results.", "structure": {"cell": {"a": 9.586, "b": 4.586, "c": 18.953}, "sites": [["Ba", "4c", 0.2441, 0.25, 0.0389], ["Sr", "4c", 0.0742, 0.25, 0.7832], ["Mn", "4c", 0.1321, 0.25, 0.3624], ["Te", "4c", 0.0051, 0.25, 0.6014], ["Te", "4c", 0.1907, 0.25, 0.2236], ["Te", "4c", 0.3867, 0.25, 0.4216]], "relaxed_in": "r²SCAN+rVV10", "starting_structure": "a calculated one from the Open Quantum Materials Database"}, "values": {"sites": {"Ba": {"Vzz_1e21_V_per_m2": -4.07, "asymmetry": 0.53, "isotope": "137Ba", "quadrupole_coupling_size_MHz": 23.2, "highest_NQR_line_MHz": 12.1}, "Sr": {"Vzz_1e21_V_per_m2": -1.63, "asymmetry": 0.45, "isotope": "87Sr", "quadrupole_coupling_size_MHz": 12.0, "highest_NQR_line_MHz": 1.97}, "Mn": {"Vzz_1e21_V_per_m2": -0.75, "asymmetry": 0.61, "Vzz_axis": "at 38° to its shortest bond (to Te)", "isotope": "55Mn", "quadrupole_coupling_size_MHz": 5.95, "highest_NQR_line_MHz": 1.68}, "Te1": {"Vzz_1e21_V_per_m2": 10.5, "asymmetry": 0.79}, "Te2": {"Vzz_1e21_V_per_m2": 5.78, "asymmetry": 0.3}, "Te3": {"Vzz_1e21_V_per_m2": 6.18, "asymmetry": 0.01}}}, "ground_state": {"method": "r²SCAN+rVV10", "program": "dft", "energy_above_hull_meV_per_atom": 23, "magnetic_order": "antiferromagnetic"}, "notes_on_the_results": {"notes": ["By Löwdin's projections, Mn's d orbitals hold 5.42 electrons, and dxy + dx²−y² − (dxz + dyz)/2 − dz² is −0.02, with z along the axis of Vzz. These counts move charge from anions to cations, so they compare only between sites with like neighbours, and to about 0.03 electron. A positive imbalance makes Vzz more positive, but uneven p orbitals, which aren't counted, often outweigh it.", "The remaining notes are on the crystal's structure and ground state.", "The ground state's band edges weren't searched for again with spin–orbit coupling, so its gap with that may be too wide."]}, "run_times": {"this_property": ["r²SCAN+rVV10 single point with electric field gradients (48 atoms, 24 k-points, spin-polarised): 6.5 min on 16 vCPUs (Intel Xeon).", "r²SCAN+rVV10 single point (48 atoms, 24 k-points, spin-polarised): 7.3 min on 16 vCPUs (AMD EPYC).", "Together these used 3.7 vCPU-hours."]}}